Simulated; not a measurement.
{"formula": "Ba2MnSbO6", "space_group": "I4/mmm", "property": "relaxed structure and formation energy", "method": {"name": "r²SCAN+U (U = 1.7 eV on Mn)", "program": "dft", "known_error": "On oxides and halides with a U in our tests, it missed measured formation enthalpies by 0.03 eV per atom and volumes by 1% on average. Its competing phases and elements may have used any of our builds. Put on one zero, their energies agreed within 0.13 meV per atom in nine of ten, but about one magnetic run in fifty ended in another state."}, "notes": ["A learned potential took the relaxation's first steps, and DFT finished it. No distortion of lower symmetry was looked for, except any that an order of spins or orbitals brings, so the crystal may be unstable against one.", "The values with spin–orbit coupling rest on a further run, with no atom moved and the spins started along c. All the others leave it out.", "The hull is built from a list of measured and predicted phases of these elements, in the same method. Most of those were relaxed by a learned potential and then loosely by DFT, which in a few left the potential's cell as it was.", "The energies of the metals with a U, and of O₂, F₂ and Cl₂, each have a shift that is fitted to measured formation enthalpies.", "A label such as O1 counts that element's sites, in the structure's order.", "The formation energy is relative to bcc Ba, Mn's fitted energy, rhombohedral Sb and O₂'s fitted energy.", "In our tests on oxides, the gap in r²SCAN with a U missed measured ones by 0.5 eV on average, and was about as often too wide as too narrow.", "r²SCAN+U can choose the wrong magnetic order, or give one to a crystal that really has none."], "caution": "Some of these results are doubtful; see the notes after them.", "values": {"formation_energy_eV_per_atom": -2.5, "energy_above_hull_meV_per_atom": 0, "band_gap_eV": 0.57, "gap_is_direct": false, "least_direct_gap_eV": 1.21, "density_g_per_cm3": 6.74, "volume_Å3_per_atom": 13.48, "magnetic_order": "ferromagnetic", "kind_of_order_is_decided_in_this_method": true, "net_moment_μB_per_formula_unit": 4.0, "formation_energy_with_spin_orbit_eV_per_atom": -2.496, "band_gap_with_spin_orbit_eV": 0.57, "dimensions_of_bonding": 3, "is_polar": false, "nearest_neighbours_Å": {"Mn–O": 1.95, "Sb–O": 1.95, "Ba–O": 2.82}, "neighbours": {"Ba": "12 O (4 at 2.82 and 8 at 2.91 Å) [BaO₁₂ cuboctahedron]", "Mn": "6 O (4 at 1.95 and 2 at 2.31 Å) [MnO₆ octahedron, uneven bonds]", "Sb": "6 O (2 at 1.95 and 4 at 2.03 Å) [SbO₆ octahedron]", "O1": "1 Sb at 1.95 Å, 1 Mn at 2.31 Å (Sb–O–Mn 180°) and 4 Ba at 2.82 Å", "O2": "1 Mn at 1.95 Å, 1 Sb at 2.03 Å (Mn–O–Sb 180°) and 4 Ba at 2.91 Å"}, "shortest_distances_of_other_pairs_Å": {"Ba–Mn": 3.53, "Ba–Sb": 3.53, "Ba–Ba": 3.98, "Mn–Sb": 3.98}, "lowest_mixture_of_other_formulas": [{"formula": "Ba3MnSb2O9", "space_group": "C2/c", "share_of_atoms": 0.75, "formation_energy_eV_per_atom": -2.48, "structure_is_from": "the Materials Project"}, {"formula": "BaMnO3", "space_group": "P6_3mc", "share_of_atoms": 0.25, "formation_energy_eV_per_atom": -2.539, "structure_is_from": "the Materials Project"}], "energy_above_that_mixture_meV_per_atom": -6}, "structure": {"cell": {"a": 5.624, "c": 8.525}, "sites": [["Ba", "4d", 0, 0.5, 0.25], ["Mn", "2a", 0, 0, 0], ["Sb", "2b", 0, 0, 0.5], ["O", "4e", 0, 0, 0.271], ["O", "8h", 0.2454, 0.2454, 0]], "relaxed_in": "r²SCAN+U (U = 1.7 eV on Mn)", "before_relaxation": {"source": "a calculated one from the Open Quantum Materials Database", "space_group": "I4/mmm", "cell": {"a": 5.684, "c": 8.392}, "sites": [["Ba", "4d", 0, 0.5, 0.25], ["Mn", "2a", 0, 0, 0], ["Sb", "2b", 0, 0, 0.5], ["O", "4e", 0, 0, 0.2656], ["O", "8h", 0.2463, 0.2463, 0]]}}, "notes_on_the_results": {"notes": ["Through its 12 O, Ba shares faces with 6 Ba, 4 Mn and 4 Sb, and corners with 12 Ba. Through its 6 O, Mn shares faces with 8 Ba, and corners with 6 Sb. Through its 6 O, Sb shares faces with 8 Ba, and corners with 6 Mn.", "No other structure of this formula was found to lie lower.", "The gap depends on the magnetic order: on the k-points of the final runs in r²SCAN+U, an order with opposed spins at +13.3 meV per Mn has a gap about 1.0 eV wider than the given order's.", "Occupations of the d shells' natural orbitals, out of 1 for each spin, with U = 1.7 eV on Mn: Mn, majority 1.00 × 2, 0.99, 0.96, 0.47 and minority 0.23, 0.11, 0.10, 0.08 × 2.", "The electrons with a U may settle in several states, and this is the lowest that a search found in this cell.", "The band gap is indirect, from Γ to the zone-boundary point k = (0.5, 0.5, 0.5). Both edges of the gap belong to the majority spin. The least direct gap within one spin lies at the zone-boundary point k = (0.5, 0.5, 0.5). Here k is in the reciprocal axes of the conventional cell."]}, "run_times": {"relaxation_and_ground_state": ["The learned potential PET-OMat, first guess at the structure, which DFT may not use (10 atoms): 13 s on 4 vCPUs (AMD EPYC).", "r²SCAN+U single point, 10 runs (spin-polarised): from 7 s (10 atoms, 75 k-points, light settings) to 25 s (10 atoms, 8×8×8 k-mesh) on 4 vCPUs, summing to 2.2 min.", "r²SCAN+U single point, 4 runs (spin-polarised): from 8 s (20 atoms, 64 k-points, light settings) to 33 s (40 atoms, 128 k-points) on 16 vCPUs (AMD EPYC), summing to 73 s.", "r²SCAN+U search for the lowest filling of the orbitals, 2 runs (10 atoms, 16 k-points, spin-polarised, light settings): 5 to 6 s each on 4 vCPUs (Intel Xeon).", "r²SCAN+U relaxation (10 atoms, 5×5×5 k-mesh, spin-polarised, 5 steps): 18 s on 4 vCPUs (AMD EPYC).", "r²SCAN+U relaxation (20 atoms, 256 k-points, spin-polarised, 5 steps): 24 s on 16 vCPUs (AMD EPYC).", "r²SCAN+U single point with band energies (10 atoms, 8×8×8 k-mesh, bands at 90 k-points, spin-polarised): 13 s on 16 vCPUs (AMD EPYC).", "r²SCAN+U single point with band energies, 2 runs (10 atoms, spin-polarised): 12 s (5×5×5 k-mesh, bands at 13 k-points) and 15 s (8×8×8 k-mesh, bands at 6 k-points) on 4 vCPUs.", "r²SCAN+U+SOC single point with band energies (10 atoms, 5×5×5 k-mesh, bands at 13 k-points): 26 s on 16 vCPUs (AMD EPYC).", "Together these used 50 vCPU-minutes."]}}